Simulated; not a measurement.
{"formula": "Mg4NiRh3", "space_group": "R-3m", "property": "Bader charges", "method": {"name": "r²SCAN, with Bader's analysis of the density", "program": "our DFT code", "known_error": "In our tests on over 100 crystals, our DFT code's and VASP's mean charges of an element differed by 0.01 e in the median, and by about 0.3 e at most, in perchlorates, where our DFT code's match a calculation with all the electrons."}, "notes": ["Sites are numbered by element in the order of the structure's list, and are given only where an element's atoms differ by 0.05 e or more.", "A Bader charge is not an oxidation state: in a salt it's usually smaller, and in an alloy it also counts how the atoms share the space.", "Our own script averages the atoms' charges, and gives any maximum of the density on a bond between two like atoms of a non-metal or metalloid to those atoms.", "Electrons between the atoms, as in an electride, count as an atom's unless the density has a maximum there."], "structure": {"cell": {"a": 4.342, "c": 21.281}, "sites": [["Mg", "6c", 0, 0, 0.1251], ["Mg", "6c", 0, 0, 0.3751], ["Ni", "3a", 0, 0, 0], ["Rh", "3b", 0, 0, 0.5], ["Rh", "6c", 0, 0, 0.2522]], "relaxed_in": "r²SCAN", "starting_structure": "a calculated one from the Alexandria database"}, "values": {"mean_charges_e": {"Mg": 1.58, "Ni": -1.07, "Rh": -1.75}, "charges_of_unlike_sites_e": {"Rh1": -1.65, "Rh2": -1.8}, "mean_basin_volumes_Å3": {"Mg": 5.2, "Ni": 19.6, "Rh": 25.2}}, "ground_state": {"method": "r²SCAN", "program": "our DFT code", "energy_above_hull_meV_per_atom": 9, "magnetic_order": "none"}, "run_times": {"this_property": ["Our DFT code, r²SCAN single point with Bader charges (8 atoms, 864 k-points): 24 s on 4 vCPUs (AMD EPYC)."]}}